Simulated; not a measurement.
{"formula": "MgRu4Si3", "space_group": "P4/mmm", "property": "Mössbauer parameters", "of": {"nucleus": "99Ru"}, "method": {"name": "r²SCAN", "program": "dft", "known_error": "In our tests its isomer shifts missed 11 measured ones by 0.06 mm/s on average, of a range of 1.9."}, "notes": ["The parameters are for atoms at rest. Velocities are for the γ ray of 89.4 keV. The coupling is eQVzz, for the excited level's tabulated quadrupole moment Q of +231 mb (Stone, IAEA, INDC(NDS)-0833, 2021).", "The isomer shift is against Ru metal, from the density at the nucleus by a straight line that is fitted to the measured shifts of 11 sites. Four of those are complex ions, which we calculated in salts of our own choice. We haven't compared this nucleus's calculated couplings with measured ones."], "caution": "Some of these results are doubtful; see the notes after them.", "values": {"sites": {"Ru": {"isomer_shift_mm_per_s": -0.45, "quadrupole_coupling_mm_per_s": -0.11, "Vzz_1e21_V_per_m2": -1.43, "asymmetry": 0.1, "Vzz_axis": "at right angles to c"}}}, "structure": {"cell": {"a": 4.145, "c": 5.912}, "sites": [["Mg", "1a", 0, 0, 0], ["Ru", "4i", 0, 0.5, 0.263], ["Si", "1b", 0, 0, 0.5], ["Si", "1c", 0.5, 0.5, 0], ["Si", "1d", 0.5, 0.5, 0.5]], "relaxed_in": "r²SCAN", "starting_structure": "a calculated one from the Alexandria database"}, "ground_state": {"method": "r²SCAN", "program": "dft", "energy_above_hull_meV_per_atom": 0, "magnetic_order": "none"}, "notes_on_the_results": {"notes": ["At Ru, a coarser mesh of k-points changes the quadrupole coupling by 0.01 mm/s.", "By Löwdin's projections, Ru's d orbitals hold 7.69 electrons, and dxy + dx²−y² − (dxz + dyz)/2 − dz² is −0.10, with z along the axis of Vzz. These counts move charge from anions to cations, so they compare only between sites with like neighbours, and to about 0.03 electron. A positive imbalance makes Vzz more positive, but uneven p orbitals, which aren't counted, often outweigh it."]}, "run_times": {"this_property": ["r²SCAN single point with electric field gradients (8 atoms, 3,920 k-points): 11 s on 16 vCPUs (AMD EPYC).", "r²SCAN single point with electric field gradients (8 atoms, 1,792 k-points): 18 s on 4 vCPUs (AMD EPYC).", "r²SCAN single point (8 atoms, 864 k-points): 17 s on 4 vCPUs (AMD EPYC).", "Together these used 5.3 vCPU-minutes."]}}